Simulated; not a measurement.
{"formula": "NbON", "space_group": "P2_1/c", "property": "point defect", "of": {"defect": "Co on Nb's site"}, "method": {"name": "r²SCAN supercell at one k-point, searched from several starting structures in PBEsol, relaxed in VASP, given its energies by single points in our DFT code, corrected for its size, and set against HSE06's band edges", "program": "VASP 6.6.1 for the supercells' structures, with our DFT code for their energies, our DFT code for the band edges and the permittivity, and pydefect 0.10.1 for the correction", "known_error": "Twenty-nine levels of Ti to Cu, nearly all in tetrahedral semiconductors, were 0.2 eV from measured ones on average, but both in gaps of over 3.5 eV were 0.8 too high; formation energies were 0.5 eV off for Schottky and Frenkel pairs, nearly all in halides, and a like calculation of neutral oxygen vacancies was 0.8 eV off. All those tests but the oxygen vacancies' had VASP's energies for the supercells, and not our DFT code's. The cells weren't relaxed again in our DFT code, which would usually change the energies only slightly. A capture's relaxation and emission peak are more sensitive to that."}, "notes": ["Charges from +2 to −4 were calculated, in a supercell of 96 atoms whose images lie 10.4 Å apart. There, at one mean-value k-point, away from Γ, VASP relaxed 38 defect structures with PBEsol, and then, with r²SCAN, the best at each charge that the defect held. A relaxation stops, often at its first step in the second functional, once it is predicted to gain under 4 meV more in the first or 8 meV in the second, and that gain is counted. One that runs out of steps may have up to 50 meV left. The size correction (after Kumagai and Oba) uses a static permittivity of 22 to 40 by axis.", "The remaining notes are on the crystal's structure and ground state.", "The gap in r²SCAN is typically 20 to 30% too narrow, by our tests."], "values": {"host_band_gap_eV": 2.76, "stable_charges": [1, 0, -1, -2, -3], "further_charges_may_be_stable": true, "transition_levels": [{"charges": "+1/0", "above_valence_band_eV": 0.67, "below_conduction_band_eV": 2.09}, {"charges": "0/-1", "above_valence_band_eV": 1.19, "below_conduction_band_eV": 1.57}, {"charges": "-1/-2", "above_valence_band_eV": 1.39, "below_conduction_band_eV": 1.37}, {"charges": "-2/-3", "above_valence_band_eV": 1.93, "below_conduction_band_eV": 0.83}], "formation_energy_with_fermi_level_at_valence_band_top_eV": {"+2": 5.37, "+1": 5.2, "0": 5.87, "-1": 7.07, "-2": 8.46, "-3": 10.38, "-4": 13.94}, "formation_energy_with_fermi_level_in_mid_gap_eV": 5.69, "growth_for_these_energies": {"chemical_potentials_from_elements_at_0_K_eV": {"Co": 0.0, "Nb": -1.87}, "in_equilibrium_with": ["elemental Co", "solid Nb₅N₆ from the Materials Project", "solid Nb₁₂O₂₉ from the Materials Project"]}, "unpaired_electrons": {"+1": null, "0": null, "-1": 1, "-2": null, "-3": 3}, "capture_of_a_carrier": {"charge_before": -2, "captures": "hole", "zero_phonon_line_eV": 1.39, "relaxation_energy_eV": null, "mean_phonon_energy_meV": null, "huang_rhys_factor": null, "classical_barrier_to_nonradiative_capture_eV": null, "emission_peak_if_radiative_eV": null, "emission_width_at_300_K_eV": null}}, "structure": {"cell": {"a": 4.982, "b": 5.04, "c": 5.197, "beta": 99.72}, "sites": [["Nb", "4e", 0.2074, 0.0483, 0.2804], ["O", "4e", 0.4394, 0.1782, 0.6503], ["N", "4e", 0.0547, 0.7451, 0.5253]], "relaxed_in": "r²SCAN", "starting_structure": "a measured one from the Crystallography Open Database"}, "ground_state": {"method": "r²SCAN", "program": "our DFT code", "energy_above_hull_meV_per_atom": 0, "magnetic_order": "none"}, "notes_on_the_results": {"notes": ["Aligned by the mean electrostatic potential, HSE06's valence-band top lies 0.52 eV below r²SCAN's, and its conduction-band bottom 0.29 eV above r²SCAN's, whose gap is 1.95 eV with the supercell's settings. Unless it is said below, a deep level stays put while those edges move, so its depth changes by that edge's shift.", "The formation energies and levels are from single points in our DFT code with r²SCAN, at the same k-point, on the structures that VASP relaxed: the perfect cell's and the defect's at charges of +2, +1, 0, −1, −2, −3 and −4. The elements' energies are our DFT code's too, as the chemical potentials are. The structures, the spins, the orbitals that decide which states count and the relaxation that follows a capture are VASP's. So are r²SCAN's own gap and band edges above.", "At a charge of −2, with two unpaired electrons and 84% of the atoms' spin on one Co, it has 4 N at 1.95 to 2.04 Å and 2 O at 2.22 Å, where Nb had 3 O at 1.99 to 2.17 Å and 4 N at 2.04 to 2.20 Å (of which 1 O is now 2.40 Å away). At a charge of −3, with three unpaired electrons and 85% of the atoms' spin on one Co, it has 3 O at 2.09 to 2.19 Å and 4 N at 2.09 to 2.22 Å, where Nb had 3 O at 1.99 to 2.17 Å and 4 N at 2.04 to 2.20 Å. At a charge of −1, with one unpaired electron and 59% of the atoms' spin on one Co, it has 3 O at 1.92 to 2.11 Å and 3 N at 1.92 to 2.02 Å, where Nb had 3 O at 1.99 to 2.17 Å and 4 N at 2.04 to 2.20 Å (of which 1 N is now 2.47 Å away), and lies 0.3 Å off the site. At a charge of 0, with two unpaired electrons and 70% of the atoms' spin on one Co and one N, it has 3 O at 1.89 to 2.14 Å and 3 N at 1.89 to 1.93 Å, where Nb had 3 O at 1.99 to 2.17 Å and 4 N at 2.04 to 2.20 Å (of which 1 N is now 2.66 Å away), and lies 0.4 Å off the site. At a charge of +1, with three unpaired electrons and 66% of the atoms' spin on one Co and one N, it has 3 N at 1.84 to 1.89 Å and 3 O at 1.91 to 2.16 Å, where Nb had 3 O at 1.99 to 2.17 Å and 4 N at 2.04 to 2.20 Å (of which 1 N is now 2.69 Å away), and lies 0.4 Å off the site.", "At a charge of −4 it or the atoms near it can rearrange, but the best such structure that was found misses being stable by 0.79 eV where it comes nearest: it has 4 N at 1.84 to 1.90 Å, where Nb had 3 O at 1.99 to 2.17 Å and 4 N at 2.04 to 2.20 Å (of which 3 O are now 2.91 to 3.02 Å away), and lies 1.0 Å off the site.", "By these energies the crystal can't form from N₂ and O₂ at 1000 K and 1 bar (−1.03 eV for N and −1.10 eV for O), so the growth that needs the least of those gases is taken, whether or not it is the best.", "At a charge of −2 the defect can capture a hole from the valence-band top, which frees 1.39 eV. The energy that the atoms then give to phonons is uncertain, since before they move the captured carrier may lie partly in a band, so it isn't given, and nor is what follows from it. Any error in HSE06's gap passes into these energies. Transitions within Co's own d or f shells weren't calculated.", "Where Co has a partly filled d or f shell, its levels are less sure, since r²SCAN misplaces such a shell. The spin isn't settled, since with one unpaired electron the charge of +1 lies only about 0.06 eV higher than with three; and with no unpaired electrons the charge of 0 lies only about 0.07 eV higher than with two; and with four unpaired electrons the charge of −2 lies only about 0.06 eV higher than with two. At a charge of +2 a state with two unpaired electrons lay lowest in PBEsol, but had some of its charge in a band. So the one that was kept, with four unpaired electrons, may be an excited state, and that charge more stable than it seems.", "At a charge of +2, where it isn't stable, the last carriers may be the band's own, which only so small a cell holds near the defect. The charge −1 is stable by only 0.10 eV, which is within this method's error, so it may not be stable at all. Only the nearest neighbours are listed, so longer bonds may be left out. In such a compound of Nb, HSE06's gap may be too wide as well as too narrow, and the levels' depths err with it. The edges' error also passes into the formation energies of charged states, and of those with a shallow or localised carrier."]}, "run_times": {"this_property": ["Our DFT code, r²SCAN single point, 9 runs: from 10 s (12 atoms, 80 k-points) to 3.9 min (96 atoms, 1 k-point, spin-polarised, charged cell) on 4 vCPUs (Intel Xeon), summing to 19 min.", "Our DFT code, HSE06 single point with band energies (12 atoms, 80 k-points, bands at 5 k-points): 65 s on 16 vCPUs (AMD EPYC).", "Our DFT code, r²SCAN single point with band energies (12 atoms, 160 k-points, bands at 4 k-points): 11 s on 4 vCPUs (AMD EPYC).", "Our DFT code, r²SCAN DFPT Γ-point phonons, permittivity and Born charges with their ground state (12 atoms, 120 k-points, further k-points of its own for the field's response): 26 s on 16 vCPUs (AMD EPYC).", "pydefect, finite-size charge corrections, 48 runs: 2 to 3 s each on 4 vCPUs (AMD EPYC), summing to 1.9 min.", "Its runs, timed or not, include those on the perfect crystal, and any on an element, but not those behind its hull of competing phases."]}}